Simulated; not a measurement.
{"material": "amorphous SiO₂/largely crystalline HfO₂ with an oxide layer of 50% Sr and 50% Y", "family": "dipole layers between amorphous silica and largely crystalline hafnia", "design": {"dopant": "Sr", "codopant": "Y", "share": 50}, "added_cations_1e14_per_cm2": {"Sr": 3.63, "Y": 3.63}, "method": "Learned potentials made this structure. NEP89 quenched the two films, and PET-MAD relaxed them, and then, with every mass set to 25 u, melted the middle of the stack at 5000 K, held it at 3200 K for 4.5 ps, cooled it to 1400 K in 9 ps and then to 100 K, and relaxed it. r²SCAN at 500 eV (PAW, Γ point, dipole correction) then relaxed it for up to 12 steps, towards 0.12 eV/Å. Atoms tagged 0 stayed where the potentials put them, and those tagged 2 moved as one body. The undoped stacks' and crystalline oxides' values were calculated beforehand in the DFT code, with the same PAW files. A threshold shift is the vacuum step of a blank, which is the same stack with a layer of HfO₂, less this stack's.", "check_against_measurements": "This method missed its check: for six elements, differences between mean shifts were 0.32 V off, where 0.25 was allowed and predicting no change gives 0.44. That supports a large change's direction, and not its size. The other quantities are unchecked. Measured with Sr alone, in other stacks: the most negative of five caps of unknown dose (Kirsch et al., Applied Physics Letters, 2008), whose shifts were 0.25 to 0.6 V in size (Sivasubramani et al., VLSI Symposium 2007). Measured with Y alone, in other stacks: −0.14 V for 0.1 nm of its oxide, and −0.22 V for 0.7 nm (Zheng et al., IEEE Transactions on Electron Devices, 2022).", "limits": "There is no silicon channel, gate metal or fixed charge, and the layer was put at the interface by hand. The potentials have no explicit long-range electrostatics. PET-MAD's energies favour large dipoles more than r²SCAN's do, so it probably exaggerates differences between layers. The slab's free faces can set its gap. The melt's height is fixed by an assumed volume for each oxide, which the added thickness mostly repeats.", "note": "This is one small glass. Its step scatters from glass to glass by 0.6 to 1.2 V, depending on the layer, so only the mean of many is a prediction. A state's shares are as the DFT code divides it among the atoms, and another division would give other shares.", "zero_of_the_shifts": "The blank only adds HfO₂ to HfO₂, which should shift nothing, yet its vacuum step lies 0.26 ± 0.05 V from that of the stack with no layer, for an unknown cause. So the zero of these shifts is unsure by about that much, and those from the blank were mostly more negative than the measured ones.", "threshold_shift_of_all_cells_V": {"mean": -0.611, "standard_error": 0.078, "cells": 128, "mean_from_the_stack_with_no_layer": -0.346}, "r2SCAN": {"vacuum_step_hafnia_less_silica_eV": 0.555, "slab_gap_eV": 3.419, "highest_filled_state_shares": {"O": 0.96, "Si": 0.0, "Hf": 0.04, "Y": 0.0, "Sr": 0.0}, "lowest_empty_state_shares": {"O": 0.65, "Si": 0.14, "Hf": 0.04, "Y": 0.01, "Sr": 0.17}, "threshold_shift_V": -2.232, "largest_force_left_eV_per_angstrom": 0.057, "dopants": {"Sr": {"effective_coordination_number": 4.69, "oxygen_bond_angstrom": 2.472, "share_of_its_oxygens_on_Si": 0.5, "share_of_its_oxygens_on_Hf": 0.59}, "Y": {"effective_coordination_number": 6.27, "oxygen_bond_angstrom": 2.29, "share_of_its_oxygens_on_Si": 0.3, "share_of_its_oxygens_on_Hf": 0.74}}, "Si_O_Si_bridges": 44, "oxygens_on_one_Si": 8, "O_O_bonds": 0}, "structure_from_the_learned_potentials": {"cell_angstrom": [10.5, 10.5, 29.0], "elements": "O O O O Si O O Si Si Si O O Si O O O O Si Si O O O O O Si Si O Si O O O O O Si Si Si O Si Si Si Si O O O O O O Si O O O O O O O O O O Si Si Si O O Si O O Si O O O Si O O O Hf O O Hf O O O Hf O O Hf O Hf Hf O O O O Hf Hf Hf O O O Hf Hf O O O O O O O Hf Hf Hf Hf O O Hf Hf O O O O Hf O O Hf Hf O Hf O Hf O O O Hf O O O O O O Hf O O O O O Y Y Sr O O O Sr O Y O O O O Sr Y O O Sr", "tags": "010010111110011101101110100110101000000001110010011010100001000001101110212112121222212221121112211222222211111112221111121121121212121222221211111111111111111111", "positions_angstrom": [[6.782, 2.084, 7.608], [8.971, 8.222, 11.034], [2.41, 1.189, 8.405], [6.141, 0.869, 5.368], [9.877, 5.914, 12.576], [6.708, 7.78, 6.636], [7.074, 2.654, 14.188], [0.194, 0.749, 11.516], [10.001, 5.154, 9.87], [5.244, 7.238, 10.96], [2.236, 3.436, 12.115], [4.824, 8.987, 5.489], [7.979, 6.825, 7.054], [4.542, 2.058, 12.04], [5.668, 7.057, 12.572], [0.181, 6.107, 11.073], [10.348, 5.186, 8.29], [2.638, 0.323, 9.759], [8.121, 7.318, 9.938], [9.706, 1.882, 8.01], [1.65, 0.948, 10.887], [8.501, 9.209, 13.655], [8.464, 5.697, 10.076], [5.014, 4.557, 7.805], [5.293, 0.849, 11.239], [10.426, 5.354, 6.674], [1.465, 5.712, 6.222], [0.644, 3.467, 12.014], [2.084, 9.321, 9.47], [2.702, 5.34, 8.5], [10.419, 3.706, 10.558], [10.083, 3.88, 6.118], [0.089, 2.003, 12.577], [9.359, 0.531, 8.845], [7.016, 2.098, 5.995], [4.957, 0.007, 6.096], [5.346, 5.989, 5.546], [6.513, 0.741, 8.465], [1.21, 9.049, 8.128], [5.143, 7.518, 6.156], [9.977, 2.309, 6.464], [3.958, 8.1, 10.953], [0.176, 9.796, 12.27], [0.182, 4.581, 13.12], [9.336, 6.486, 6.179], [7.905, 10.429, 8.483], [4.064, 0.175, 10.406], [2.366, 6.455, 7.373], [0.948, 1.643, 6.129], [6.088, 0.065, 12.354], [6.231, 1.263, 9.967], [7.331, 5.355, 7.244], [10.328, 7.396, 13.193], [8.602, 1.874, 5.655], [3.85, 3.643, 10.114], [1.222, 7.476, 7.918], [6.362, 3.542, 5.595], [3.753, 7.246, 7.019], [2.174, 0.802, 6.809], [5.27, 7.64, 14.07], [5.979, 4.816, 6.525], [10.334, 9.829, 8.404], [5.356, 10.391, 7.694], [4.13, 4.898, 9.121], [1.809, 9.721, 6.781], [5.895, 6.473, 15.008], [3.84, 3.48, 11.741], [3.577, 0.885, 5.988], [9.509, 0.814, 10.437], [4.947, 5.876, 10.106], [9.454, 8.687, 12.521], [8.545, 7.534, 8.374], [7.535, 5.468, 21.805], [9.244, 9.286, 19.598], [2.283, 6.587, 22.102], [7.377, 9.602, 17.75], [0.716, 1.716, 17.802], [9.285, 1.335, 22.103], [4.065, 9.486, 17.601], [7.533, 7.994, 21.613], [8.881, 1.346, 15.799], [4.033, 4.003, 23.202], [4.025, 2.746, 21.619], [5.783, 7.959, 23.565], [2.283, 1.338, 22.103], [0.526, 6.84, 17.99], [5.785, 6.585, 22.097], [4.032, 9.252, 23.2], [2.286, 5.153, 23.632], [9.282, 1.629, 19.861], [2.614, 0.545, 15.751], [0.53, 7.993, 21.616], [7.502, 8.211, 19.387], [4.122, 9.755, 15.662], [3.983, 2.999, 19.499], [5.786, 5.151, 23.626], [0.531, 2.744, 21.621], [3.838, 6.807, 17.936], [5.812, 0.37, 18.234], [5.784, 1.336, 22.102], [9.284, 2.708, 23.574], [2.281, 7.96, 23.571], [5.783, 10.4, 23.628], [2.284, 10.402, 23.63], [4.033, 0.221, 21.81], [7.533, 2.743, 21.618], [0.538, 4.342, 17.905], [9.351, 5.532, 18.378], [7.505, 3.01, 19.554], [0.518, 2.941, 19.489], [4.065, 8.121, 19.467], [5.798, 6.87, 19.868], [0.62, 9.62, 17.806], [0.533, 9.249, 23.201], [7.534, 9.248, 23.199], [9.284, 10.398, 23.63], [5.699, 4.065, 19.518], [3.656, 4.21, 17.735], [9.333, 4.138, 19.852], [2.232, 0.324, 18.191], [9.273, 6.81, 19.958], [7.534, 0.219, 21.812], [2.212, 5.556, 18.407], [7.732, 3.145, 16.131], [9.283, 7.957, 23.568], [0.516, 8.292, 19.431], [5.946, 4.091, 16.015], [7.535, 4.002, 23.198], [7.759, 6.88, 17.809], [9.282, 5.151, 23.628], [2.368, 9.354, 19.608], [0.534, 4.0, 23.205], [2.213, 1.551, 19.916], [5.782, 2.711, 23.57], [5.953, 8.985, 14.704], [0.534, 0.217, 21.81], [0.536, 5.466, 21.812], [2.282, 2.71, 23.575], [9.286, 6.585, 22.099], [4.025, 7.996, 21.616], [7.308, 1.805, 17.895], [4.033, 5.47, 21.811], [5.814, 1.562, 19.966], [2.249, 4.125, 19.856], [7.119, 0.426, 14.241], [5.708, 5.491, 17.807], [8.23, 7.29, 15.438], [7.75, 4.284, 17.962], [5.51, 0.676, 15.932], [3.694, 8.122, 14.27], [0.465, 2.216, 15.416], [6.605, 7.742, 10.208], [6.485, 4.728, 13.711], [2.273, 6.839, 19.992], [5.708, 9.382, 19.624], [8.328, 5.788, 12.869], [4.54, 4.492, 12.752], [4.115, 2.697, 15.87], [9.24, 0.353, 17.992], [4.023, 1.557, 18.051], [8.824, 4.678, 15.622], [2.174, 8.044, 12.222]]}, "structure_after_r2SCAN": {"cell_angstrom": [10.5, 10.5, 29.0], "elements": "O O O O Si O O Si Si Si O O Si O O O O Si Si O O O O O Si Si O Si O O O O O Si Si Si O Si Si Si Si O O O O O O Si O O O O O O O O O O Si Si Si O O Si O O Si O O O Si O O O Hf O O Hf O O O Hf O O Hf O Hf Hf O O O O Hf Hf Hf O O O Hf Hf O O O O O O O Hf Hf Hf Hf O O Hf Hf O O O O Hf O O Hf Hf O Hf O Hf O O O Hf O O O O O O Hf O O O O O Y Y Sr O O O Sr O Y O O O O Sr Y O O Sr", "tags": "010010111110011101101110100110101000000001110010011010100001000001101110212112121222212221121112211222222211111112221111121121121212121222221211111111111111111111", "positions_angstrom": [[6.782, 2.084, 7.608], [9.01, 8.199, 10.969], [2.41, 1.189, 8.405], [6.141, 0.869, 5.368], [9.858, 5.903, 12.569], [6.708, 7.78, 6.636], [7.106, 2.626, 13.8], [0.182, 0.727, 11.51], [9.952, 5.132, 9.858], [5.26, 7.227, 10.836], [2.146, 3.383, 12.029], [4.824, 8.987, 5.489], [7.979, 6.825, 7.054], [4.465, 2.029, 11.998], [5.674, 6.95, 12.406], [0.169, 6.063, 11.043], [10.348, 5.186, 8.29], [2.6, 0.324, 9.756], [8.119, 7.311, 9.923], [9.706, 1.882, 8.01], [1.62, 0.98, 10.856], [8.509, 9.255, 13.496], [8.422, 5.684, 10.046], [5.014, 4.557, 7.805], [5.239, 0.848, 11.169], [10.426, 5.354, 6.674], [1.465, 5.712, 6.222], [0.558, 3.43, 11.973], [2.054, 9.32, 9.478], [2.702, 5.34, 8.5], [10.315, 3.674, 10.53], [10.083, 3.88, 6.118], [0.015, 1.979, 12.549], [9.359, 0.531, 8.845], [7.016, 2.098, 5.995], [4.957, 0.007, 6.096], [5.346, 5.989, 5.546], [6.513, 0.741, 8.465], [1.21, 9.049, 8.128], [5.143, 7.518, 6.156], [9.977, 2.309, 6.464], [3.952, 8.049, 10.749], [0.234, 9.747, 12.18], [0.152, 4.556, 13.093], [9.336, 6.486, 6.179], [7.905, 10.429, 8.483], [4.033, 0.152, 10.347], [2.366, 6.455, 7.373], [0.948, 1.643, 6.129], [6.03, -0.028, 12.187], [6.178, 1.326, 9.924], [7.331, 5.355, 7.244], [10.341, 7.383, 13.141], [8.602, 1.874, 5.655], [3.803, 3.622, 10.06], [1.222, 7.476, 7.918], [6.362, 3.542, 5.595], [3.753, 7.246, 7.019], [2.174, 0.802, 6.809], [5.207, 7.526, 13.875], [5.979, 4.816, 6.525], [10.334, 9.829, 8.404], [5.356, 10.391, 7.694], [4.13, 4.898, 9.121], [1.809, 9.721, 6.781], [5.786, 6.39, 14.858], [3.742, 3.443, 11.679], [3.577, 0.885, 5.988], [9.488, 0.797, 10.434], [5.033, 5.821, 10.049], [9.501, 8.666, 12.45], [8.545, 7.534, 8.374], [7.344, 5.214, 21.334], [9.062, 9.056, 19.129], [2.092, 6.333, 21.631], [7.233, 9.378, 17.206], [0.524, 1.481, 17.396], [9.094, 1.082, 21.632], [3.945, 9.297, 17.146], [7.342, 7.74, 21.142], [8.743, 1.265, 15.466], [3.842, 3.75, 22.731], [3.834, 2.493, 21.148], [5.593, 7.706, 23.094], [2.092, 1.084, 21.632], [0.344, 6.599, 17.494], [5.594, 6.332, 21.626], [3.842, 8.999, 22.729], [2.095, 4.899, 23.16], [9.096, 1.398, 19.423], [2.479, 0.392, 15.371], [0.34, 7.74, 21.144], [7.347, 7.965, 18.965], [3.995, 9.677, 15.249], [3.778, 2.773, 19.049], [5.596, 4.898, 23.154], [0.341, 2.49, 21.15], [3.631, 6.625, 17.48], [5.646, 0.163, 17.797], [5.594, 1.082, 21.63], [9.094, 2.454, 23.102], [2.09, 7.706, 23.1], [5.593, 10.146, 23.157], [2.094, 10.148, 23.158], [3.842, -0.033, 21.338], [7.342, 2.49, 21.146], [0.439, 4.08, 17.415], [9.171, 5.254, 17.811], [7.287, 2.807, 19.137], [0.353, 2.711, 19.058], [3.889, 7.918, 19.015], [5.601, 6.641, 19.4], [0.437, 9.376, 17.337], [0.343, 8.995, 22.729], [7.344, 8.994, 22.727], [9.094, 10.145, 23.159], [5.464, 3.84, 19.108], [3.469, 4.009, 17.264], [9.17, 3.893, 19.303], [2.046, 0.102, 17.712], [9.105, 6.561, 19.463], [7.344, -0.035, 21.34], [2.037, 5.348, 17.958], [7.554, 2.956, 15.842], [9.092, 7.703, 23.097], [0.327, 8.035, 18.959], [5.794, 3.928, 15.562], [7.345, 3.748, 22.727], [7.563, 6.652, 17.404], [9.092, 4.897, 23.156], [2.195, 9.127, 19.115], [0.344, 3.747, 22.733], [2.04, 1.315, 19.45], [5.592, 2.458, 23.098], [5.909, 8.88, 14.42], [0.344, -0.036, 21.339], [0.345, 5.212, 21.34], [2.092, 2.457, 23.104], [9.095, 6.331, 21.627], [3.834, 7.742, 21.144], [7.134, 1.607, 17.476], [3.842, 5.216, 21.339], [5.639, 1.326, 19.508], [2.07, 3.912, 19.41], [7.09, 0.406, 14.014], [5.497, 5.32, 17.395], [7.944, 7.66, 15.359], [7.432, 4.121, 17.598], [5.377, 0.614, 15.511], [3.629, 7.995, 13.958], [0.204, 2.657, 15.32], [6.61, 7.778, 10.117], [6.402, 4.682, 13.497], [2.071, 6.624, 19.526], [5.566, 9.155, 19.15], [8.314, 5.793, 12.832], [4.387, 4.496, 12.664], [3.908, 2.567, 15.398], [9.103, 0.158, 17.566], [3.859, 1.345, 17.596], [8.928, 4.356, 15.619], [2.134, 7.885, 11.998]]}, "run_times": ["melt and quench of 2 cells with the learned potential PET-MAD, 64 runs (162 atoms): 1,998 to 7,492 s each on 4 vCPUs (AMD EPYC, Intel Xeon).", "r²SCAN relaxation, 128 runs (162 atoms): 122 to 1,138 s each on 16 vCPUs (AMD EPYC, Intel Xeon).", "HSE06 single point, 4 runs (162 atoms): 464 to 1,174 s each on 16 vCPUs (AMD EPYC, Intel Xeon)."]}